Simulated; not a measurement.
{"formula": "SrScS2F", "space_group": "P4/mmm", "property": "dielectric response", "method": {"name": "r²SCAN perturbation theory, at 0 K", "program": "dft"}, "notes": ["The indices and the reflectance, at normal incidence, hold well below the gap and above the vibrations, and the polarisability is by Clausius and Mossotti's relation. A single permittivity is a mean over directions, and the single index and the reflectance follow from the mean electronic permittivity. The principal indices are listed lowest first, and the birefringence is their spread.", "Tensors have x along a and y in the plane of a and b, and a Born tensor is that of the atom at its site's listed position, with a row for each direction of the field.", "The listed frequencies are harmonic, at Γ and transverse, with each degenerate set given once. Stability away from Γ wasn't calculated.", "The remaining notes are on the crystal's structure and ground state.", "The gap in r²SCAN is typically 20 to 30% too narrow, by our tests."], "values": {"static_permittivity": 29.9, "electronic_permittivity": 5.2, "ionic_permittivity": 24.7, "refractive_index": 2.28, "principal_refractive_indices": [1.983, 2.415, 2.415], "birefringence": 0.432, "reflectance_below_the_gap": 0.152, "electronic_polarisability_Å3_per_formula_unit": 14.4, "static_permittivity_tensor": [[35.7, 0, 0], [0, 35.7, 0], [0, 0, 18.2]], "electronic_permittivity_tensor": [[5.83, 0, 0], [0, 5.83, 0], [0, 0, 3.93]], "born_charges_e": [{"site": "Sr", "mean": 2.59, "tensor": [[2.5, 0, 0], [0, 2.5, 0], [0, 0, 2.77]]}, {"site": "Sc", "mean": 4.46, "tensor": [[5.07, 0, 0], [0, 5.07, 0], [0, 0, 3.24]]}, {"site": "S", "mean": -2.65, "tensor": [[-4.02, 0, 0], [0, -2.41, 0], [0, 0, -1.52]]}, {"site": "F", "mean": -1.75, "tensor": [[-1.14, 0, 0], [0, -1.14, 0], [0, 0, -2.97]]}], "infrared_active_frequencies_cm-1": [66, 83, 135, 163, 174, 337, 472], "permittivity_that_each_adds": [9.77, 3.29, 3.08, 1.04, 5.51, 1.55, 0.44], "other_optical_frequencies_cm-1": [95], "highest_polar_longitudinal_frequency_cm-1": 555}, "structure": {"cell": {"a": 5.049, "c": 4.056}, "sites": [["Sr", "1a", 0, 0, 0], ["Sc", "1d", 0.5, 0.5, 0.5], ["S", "2e", 0, 0.5, 0.5], ["F", "1c", 0.5, 0.5, 0]], "relaxed_in": "r²SCAN", "starting_structure": "a calculated one from the Alexandria database"}, "ground_state": {"method": "r²SCAN", "program": "dft", "energy_above_hull_meV_per_atom": 60, "magnetic_order": "none"}, "notes_on_the_results": {"notes": ["Of the 24.7 that the ions add to the mean permittivity, 9.77 comes from the vibration at 66 cm⁻¹ (kinetic energy 50% Sr and 31% F), 5.51 from that at 174 cm⁻¹ (56% Sc and 35% F) and 3.29 from that at 83 cm⁻¹ (59% Sr, 19% S and 15% Sc). The polar vibrations' mean frequency, weighted by what each adds and taken over inverse squares, is 89 cm⁻¹.", "The lowest optical vibration's kinetic energy is 50% Sr and 31% F, and the highest one's 78% F and 21% Sc.", "The structure's symmetry forbids piezoelectricity."], "on_the_method": {"known_error": "In our tests against measurements, in r²SCAN, electronic permittivities over 5, in transition metals' compounds, were typically 16% too high (12 crystals), and static ones from 20 to 40 were 16% off (20, mostly measured at room temperature)."}}, "run_times": {"this_property": ["r²SCAN DFPT Γ-point phonons, permittivity and Born charges with their ground state (5 atoms, 144 k-points, 891-point k-mesh for the density and further k-points of its own for the field's response): 76 s on 4 vCPUs (Intel Xeon).", "r²SCAN DFPT Γ-point phonons with their ground state (5 atoms, 588 k-points): 32 s on 16 vCPUs (Intel Xeon).", "Together these used 14 vCPU-minutes."]}}